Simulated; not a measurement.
{"formula": "Tl2Mn2O7", "space_group": "Fd-3m", "property": "electric field gradients and quadrupole couplings", "method": {"name": "r²SCAN+U (U = 1.7 eV on Mn)", "program": "dft", "known_error": "In our tests on 74 crystals, none a known magnet or with a U, 83 quadrupole couplings lay typically 10% from the measured ones, but small ones can be far off, and in four salts with nearly degenerate d orbitals Fe's Mössbauer splittings were mostly 1.6 to 3 times too large."}, "notes": ["The gradients are for atoms at rest. Vzz is the tensor's principal value of largest size. A coupling is the size of eQVzz/h, for the isotope's tabulated quadrupole moment Q (Stone, IAEA, INDC(NDS)-0833, 2021). A site's number counts its element's sites in the structure's order.", "Spin–orbit coupling is left out, which can move the gradients at and beside Tl. In our tests it moved some heavy elements' by next to nothing, and Bi's in Bi₂Se₃ by over half.", "We haven't compared a gradient at Tl with measurement, so the known error doesn't cover it.", "The gradients are those of the magnetic state, whose order, uneven filling of the orbitals or slight distortion can give a site a gradient or an asymmetry that the structure's symmetry forbids. Where it makes a site's atoms differ, the largest is given. An NQR line leaves out the hyperfine field of that order, which would split it.", "The remaining notes are on the crystal's structure and ground state.", "In our tests on oxides, the gap in r²SCAN with a U missed measured ones by 0.5 eV on average, and was about as often too wide as too narrow.", "r²SCAN+U can choose the wrong magnetic order, or give one to a crystal that really has none."], "caution": "The crystal's structure or ground state is in some doubt; see the notes after the results.", "values": {"sites": {"Tl": {"Vzz_1e21_V_per_m2": -22.0, "asymmetry": 0.0}, "Mn": {"Vzz_1e21_V_per_m2": 1.77, "asymmetry": 0.0, "Vzz_axis": "along ⟨111⟩", "isotope": "55Mn", "quadrupole_coupling_size_MHz": 14.1, "highest_NQR_line_MHz": 4.23}, "O1": {"Vzz_1e21_V_per_m2": 0.0}, "O2": {"Vzz_1e21_V_per_m2": -6.23, "asymmetry": 0.77, "isotope": "17O", "quadrupole_coupling_size_MHz": 3.85, "highest_NQR_line_MHz": 1.06}}}, "structure": {"origin_choice": 2, "cell": {"a": 9.92}, "sites": [["Tl", "16c", 0, 0, 0], ["Mn", "16d", 0.5, 0.5, 0.5], ["O", "8a", 0.125, 0.125, 0.125], ["O", "48f", 0.4247, 0.125, 0.125]], "relaxed_in": "r²SCAN+U (U = 1.7 eV on Mn)", "starting_structure": "a calculated one from the Materials Project"}, "ground_state": {"method": "r²SCAN+U", "program": "dft", "energy_above_hull_meV_per_atom": 0, "magnetic_order": "ferromagnetic"}, "notes_on_the_results": {"notes": ["Among the atoms of Mn, Vzz lies along 4 different directions.", "By Löwdin's projections, Mn's d orbitals hold 4.93 electrons, and dxy + dx²−y² − (dxz + dyz)/2 − dz² is 0.00, with z along the axis of Vzz. These counts move charge from anions to cations, so they compare only between sites with like neighbours, and to about 0.03 electron. A positive imbalance makes Vzz more positive, but uneven p orbitals, which aren't counted, often outweigh it.", "The remaining notes are on the crystal's structure and ground state.", "The gap depends on the magnetic order: on the k-points of the final runs in r²SCAN+U, an order with opposed spins at +12.3 meV per Mn has a gap about 0.7 eV wider than the given order's.", "The electrons with a U may settle in several states, and this is the lowest that a search found in this cell."]}, "run_times": {"this_property": ["r²SCAN+U single point with electric field gradients (22 atoms, 6×6×6 k-mesh, spin-polarised): 38 s on 4 vCPUs (AMD EPYC).", "r²SCAN+U single point (22 atoms, 6×6×6 k-mesh, spin-polarised): 49 s on 4 vCPUs (AMD EPYC).", "Together these used 5.8 vCPU-minutes."]}}